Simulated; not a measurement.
{"fragment": "AlCl3", "formula": "AlCl3", "covered_by": "tmm*, 2 in the cell, or 1.9 a nm²", "abbreviations": {"tmm": "trimethylenemethane, C4H6"}, "face": "RuAl(100)", "about": "Part of a network of reactions for the thermal atomic layer deposition of RuAl on itself. The slab was cut from the crystal at rev-vdW-DF2's lattice (a = 2.993 Å), and is 8.8 Å thick, with its lowest 57% of atoms held and Al outermost. In rev-vdW-DF2 it had the lowest surface energy of 8 endings of 5 low-index faces that aren't polar, each in its smallest cell, at chemical potentials midway between those of the film's equilibria with its two neighbouring solids. In rev-vdW-DF2's tests of this slab with Cl, CO and an adatom, a finer k-mesh than the energies' moved an energy of adsorption by up to 0.02 eV (0.9%), a wider cell (where the site was the same) by 0.02 eV (0.9%), and more held layers by 0.02 eV (1.2%), where the percentages are of those energies' mean size.", "method": "Plane-wave PAW DFT in our DFT code. rev-vdW-DF2 made the structures and vibrations, from starts that learned potentials proposed, and r²SCAN+rVV10, optB88-vdW and RPBE are single points on those structures. optB88-vdW is close kin to rev-vdW-DF2, so their agreement shows little. RPBE has no dispersion, so it binds large fragments too weakly, to the slab and to each other. A star marks what is adsorbed. Energies are electronic, with no zero-point energy unless they say so. PET-MAD ran with D3 dispersion. The slab is Al48Ru36, with its lowest 48 atoms held, in a cell of 1.07 nm² by 25 Å, with a dipole correction. Its k-mesh is 2×2 shifted for structures and 3×3 for energies, which are extrapolated from a Gaussian smearing of 0.2 eV. Each energy had a search for lower electronic states. rev-vdW-DF2's also tested for a magnet, and the other methods have spin only where it found one. In a bond or a structure the slab's atoms are marked (s) and the layer's (l), and z is from the slab's highest atom under the layer alone. Atoms count as bonded within 1.22 times the sum of their covalent radii plus 0.1 Å, and hollows of different stacking aren't told apart. Wavenumbers are with the slab held still, so by the reduced mass the stretch of a bond to one of its atoms is too low, by up to about half where that atom is much the lighter. The layer is held still too, so the stretch of a heavy atom's bond to one of its light atoms can be several times too low. The layer's copies are spectators, and whatever the equation names is added to them. Every structure has that same count, which stay whole on the slab but are arranged anew, and its energy is taken against the layer alone, as its own search arranged it, which needn't be the lowest way. What is added can squeeze the spectators into the rest of a small cell, which can cost more than on a wide face at this coverage. Only a metal atom that is added, bare or in a complex, may bond to spectators, and not if one of its ligands is their like. Any other bond to one counts as another species, and so as another step. Whether such a layer would form, or last at a process's temperature, isn't tested here.", "the_layer_alone_in_rev-vdW-DF2": {"copies_by_their_bonds": {"C to 1 Al (×3)": 2}}, "known_errors": ["Against 9 binding energies of H, O and small molecules on Ru, Rh and Ir, derived from measurements, the mean absolute error was 0.33 eV (29% of the mean size) in rev-vdW-DF2, 0.49 (43%) in r²SCAN+rVV10, 0.33 (29%) in optB88-vdW and 0.29 (25%) in RPBE. In rev-vdW-DF2, all of them were too strong. RPBE's error is mostly that of NH₃ and two alkanes, which it binds too weakly or not at all. In rev-vdW-DF2, 7 differences between them of over 0.2 eV (0.61 on average) were 25% off, and 100% had the right sign. So rev-vdW-DF2 missed our pass mark (0.2 eV and 25%, with differences under 50% off and 85% right in sign). Trends between faces are barely tested. No measured case had a halogen, a precursor or a large ligand, or was on Mo or a compound.", "In all 26 whole reactions that were checked against tabulated enthalpies (of metal halides, carbonyls and RuO₄), all four methods put the way from the gaseous precursor to the film too far uphill, by a mean 1.6 to 1.9 eV a molecule (47% to 57% of the mean size). Their spread doesn't show this error, and how it's shared among the steps is unknown.", "That check is of clean faces. Among spectators only two values were checked, water's binding among O on Ru and CO's barrier to burning among O on Rh (with 0.44 of a layer, against the measured 0.5), and the mean absolute error was 0.18 eV (20% of the mean size) in rev-vdW-DF2, 0.33 (37%) in r²SCAN+rVV10, 0.18 (21%) in optB88-vdW and 0.27 (30%) in RPBE. These are too few for a pass.", "A lower arrangement may exist. A fragment that is no step's reactant has seldom had such a start.", "Of 161 random states and tops on covered faces, a search twice as long from another seed found one lower by over 0.1 eV for 29 (18%), by 1.12 eV at most, and only a higher one for 25. It found one for 1 of the 2 that had none.", "In 14 random cases with no spin in the narrower cells, VASP's r²SCAN+rVV10 gave the saddles' heights over their two ends within 0.008 eV of this program's on average (1.0% of their mean size), and 0.04 eV at worst."], "search": "The learned potential PET-MAD relaxed 56 starts, and then 32 changes to the lowest. The starts brought the free molecule down onto the layer or into a hole in it, or took its poses from the clean face, so a lower form may lie behind a barrier. Another learned potential relaxed the lowest again. DFT relaxed 2 of the proposed structures.", "reaction": "AlCl3(g) → AlCl3*", "its_energy_eV": {"covered": {"rev-vdW-DF2": -2.57, "r²SCAN+rVV10": -2.72, "optB88-vdW": -2.64, "RPBE": -1.31, "range": "1.41 eV, 61% of their mean size (0.15 eV without RPBE)", "signs": "agree"}, "clean": {"rev-vdW-DF2": -2.54, "r²SCAN+rVV10": -2.66, "optB88-vdW": -2.57, "RPBE": -1.67}}, "rise_from_the_clean_face_eV": {"rev-vdW-DF2": -0.03, "r²SCAN+rVV10": -0.06, "optB88-vdW": -0.06, "RPBE": 0.37, "range": "0.43 eV, 331% of their mean size (0.03 eV without RPBE)", "signs": "differ, but only by RPBE's"}, "entrance": "PET-MAD pressed the molecule through the layer onto the slab and lifted it off in several ways, and DFT relaxed only the highest point of the lowest one or two, with the height of its centre held and springs that keep its bonds from stretching far, which can raise it. A point whose layer then moved by over 0.8 Å is passed over, so the easiest way in may be lower. It lay 5.4 Å from the slab, and at -0.41 eV against the free molecule in rev-vdW-DF2. So no clear barrier over the gas was seen, but the potential may hide one further in.", "in_rev-vdW-DF2": {"bonded": "Al to 4 Al and 1 Ru; Cl to 1 Al (×2)", "bonded_on_the_clean_face": "Al to 4 Al and 1 Ru; Cl to 1 Al (×3)", "bonds_to_the_slab_Å": {"Al1–Ru(s)": [2.49], "Al1–Al(s)": [2.71, 2.76, 2.86, 2.97], "Cl2–Al(s)": [2.4], "Cl4–Al(s)": [2.5]}, "own_bonds_Å": {"Al1–Cl2": 2.31, "Al1–Cl3": 2.19, "Al1–Cl4": 2.27}, "bader_charge_e": -0.45, "bader_charges_e": {"Al1": 2.1, "Cl2": -0.87, "Cl3": -0.82, "Cl4": -0.86}, "work_function_eV": {"the_layer_alone": 3.76, "with_it": 4.32}, "to_the_nearest_spectators_Å": ["Cl3–H(l) 2.67", "Cl3–H(l) 2.87"], "structure_Å": "Al1 0.00 0.00 1.46; Cl2 2.13 0.40 2.26; Cl3 -1.07 1.49 2.65; Cl4 -0.15 -2.08 2.35; Ru(s) -0.13 0.02 -1.02; Al(s) -0.66 2.25 -0.18; Al(s) 2.15 0.48 -0.13; Al(s) -2.39 -0.39 -0.26; Al(s) 0.22 -2.25 -0.12; H(l) -3.02 3.31 2.53; H(l) 0.23 4.03 2.37"}, "run_times": ["a search for a fragment's layers with the learned potential PET-MAD (144 atoms): 2,945 s on 16 vCPUs (AMD EPYC).", "anneals by molecular dynamics, and relaxations with a learned potential, and not DFT (104 atoms): 141 s on one shared H100.", "relaxations with a learned potential, and not DFT, 2 runs (104 to 108 atoms): 1 to 2 s each on one shared H100.", "rev-vdW-DF2 relaxation of a slab in our DFT code, 7 runs (104 to 108 atoms): 56 to 271 s each on 16 vCPUs (AMD EPYC, Intel Xeon).", "rev-vdW-DF2 single point on a slab in our DFT code, with a search for lower electronic states, 7 runs (104 to 108 atoms): 25 to 968 s each on 16 vCPUs (AMD EPYC, Intel Xeon).", "a search for a fragment's poses with the learned potential PET-MAD (88 atoms): 437 s on 16 vCPUs (AMD EPYC).", "a search for a fragment's poses among spectators with the learned potential PET-MAD (108 atoms): 495 s on 16 vCPUs (AMD EPYC).", "r²SCAN+rVV10 single point on a slab in our DFT code, with a search for lower electronic states, 4 runs (104 to 108 atoms): 132 to 363 s each on 16 vCPUs (AMD EPYC, Intel Xeon).", "optB88-vdW single point on a slab in our DFT code, with a search for lower electronic states, 4 runs (104 to 108 atoms): 40 to 67 s each on 16 vCPUs (AMD EPYC, Intel Xeon).", "RPBE single point on a slab in our DFT code, with a search for lower electronic states, 4 runs (104 to 108 atoms): 42 to 77 s each on 16 vCPUs (AMD EPYC, Intel Xeon).", "rev-vdW-DF2 force constants of an adsorbate by finite differences in our DFT code (108 atoms): 406 s on 16 vCPUs (Intel Xeon).", "rev-vdW-DF2 relaxation with a molecule's height held in our DFT code, with the learned potential PET-MAD choosing the steps, 2 runs (108 atoms): 91 to 92 s each on 16 vCPUs (AMD EPYC)."]}